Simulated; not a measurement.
{"what": "The least recoil energy that knocks W off a surface, as in sputtering and in the ion step of plasma atomic layer etching", "surface": "bare W(100)", "kick": "It's given to the W atom, 50° from the outward normal, towards one azimuth that was drawn at random from those with no atom straight ahead.", "series": "Other records change the material, its ending, the modifier, its coverage, the kicked atoms or the angle.", "method": "Born–Oppenheimer molecular dynamics in plane-wave PAW DFT, with r²SCAN in VASP, a cutoff of 400 eV and no dipole correction. It has a shifted 2×2 mesh, Gaussian smearing of 0.2 eV, whose free energy it follows, and the PAW file W.", "search": "The kicked atoms are given one common velocity, and the rest start still, at 0 K. Velocity Verlet moves them on VASP's forces, with no thermostat and a time step that keeps each move under about 0.1 Å. As bonds stretch, the electrons are solved again from spin-polarised starts, and a lower state is taken. A trial near the threshold then goes back to about where that state became the lower. The energy that it still gains is added to the outward motion of the kicked atoms and their ligands. A trial ends once the leading atom has turned back, or has come clear, with whatever it carries, by 2.5 Å more than the covalent radii's sum and at least 4 Å, or by 0.8 Å less once it's over the whole slab and pulled by under 0.2 eV/Å. One that does neither in 1.6 ps or 700 steps, or that nears the slab's next image, counts as not leaving. One that is clear counts as leaving if it has energy to spare. That is its kinetic energy along the normal, less the binding that remains and the numerical drift of the total energy, of which a hot molecule, or one with atoms that weren't kicked, is charged only its rise's share. The binding comes from the slab and the fragment calculated apart, each neutral and as it stands. Kicks are tried until one that takes it off and one that doesn't lie within 6%. That assumes that a stronger kick never does less, which can fail where the atom runs into others or can take them with it. Where that seemed likely, a weaker kick was tried too.", "limits": "This is one site and one direction, and counts only the first flight. What leaves is taken to be neutral, and the electrons stay in their lowest state that was found. Their total spin is free to change, which a real flight may be too quick for, and would then cost more. There are no vibrations, which would spread the threshold, and no spin–orbit coupling, which would lower it for a heavy open-shell atom. It isn't the ion energy at which sputtering begins, since an ion passes on only part of its energy, and that has to be turned outwards.", "check_against_measurements": "Three thresholds in r²SCAN were checked against electron-beam damage. A threshold's largest part is the energy to free an atom, which was checked by 24 elements' cohesive energies, without zero-point or spin–orbit terms. In r²SCAN those are a mean of 0.36 eV (6%) off, and the differences between elements 0.51 eV (25%), of which 94% have the right sign. The three thresholds meet the marks that were set beforehand, but those differences miss theirs, of 20%, so a comparison between elemental solids is rough. W's own cohesive energy is 8.06 eV, 9.4% under the measured one (Kittel, 2005).", "slab": "W₅₆, over 80 Å². The slab was cut from the bulk crystal, with 7 atomic layers. The lowest 2 are held at the bulk's places. Its lattice is r²SCAN+rVV10's, from our DFT code. Its free atoms were relaxed in r²SCAN in VASP, to a largest force of 0.04 eV/Å. The relaxation was local, and in this one cell, so it can miss a reconstruction of the real face.", "threshold_in_r²SCAN": {"eV": 23.9, "between_eV": [23.21, 24.6], "found": "as the middle of those two kicks, to within 2.9%", "the_W_leaves_just_above_it_as": "W", "ratio_to_the_frozen_removal_energy": 3.05, "note": "After a kick of 23.21 eV, W turns back, with any bonds to the slab stretched far or broken. It then still has 13.3 eV of sideways motion, and wasn't followed further, so it might bounce off, and a kick under this threshold remove it in the end."}, "doubts": ["Some of these results are doubtful; see the notes after them."], "the_kicked_atoms": {"about": "In r²SCAN, before the kick. Bonds are judged by distance, up to 1.25 times the covalent radii's sum, but none is counted between a compound's cations, and only one for an H on a non-metal. Bader's charges scatter by about 0.1 e between like atoms.", "kicked_mass_Da": 183.8, "depth_of_the_W_under_the_highest_atom_Å": 0.0, "bonds_to_the_rest_Å": {"W–W": [2.62, 2.62, 2.62, 2.62, 3.01, 3.16, 3.16, 3.16, 3.16]}, "in_the_way": "Going straight, a kicked W would pass 2.36 Å from W 51. They're 3.16 Å apart at rest, and their covalent radii sum to 3.24. So it probably has to squeeze past, and the threshold may not be a measure of its bonds alone.", "Bader_charges_e": {"the_kicked_W": -0.13, "mean_of_the_atoms_that_hold_it": {"W": -0.02}}, "the_slab's_moment_μB": 11.38}, "frozen_removal_energy": {"about": "The energy to take the kicked atoms far away with every atom frozen, theirs and the slab's, as single points on the r²SCAN structure. The slab and the free atoms are each neutral, and each the lowest that a few starting spins led to. The other methods start from r²SCAN's electronic states, and only rVV10 has long-range dispersion. Nothing relaxes, so it's more than a desorption energy.", "eV": {"r²SCAN": 7.83, "r²SCAN+rVV10": 8.21, "PBEsol": 9.19, "RPBE": 7.39}, "the_methods": "agree that it costs energy", "spread_eV": 1.8, "spread_%_of_r²SCAN's": 23.0, "moments_in_r²SCAN_μB": {"free W": 6, "the slab that is left": 9.53}, "note": "That is r²SCAN's lowest state of the free atom, but the real one's has 4 unpaired electrons, by ASE's table. The slab that is left has 0.1 μB in PBEsol and 0.0 μB in RPBE."}, "trials_in_r²SCAN": [{"kick_eV": 17.52, "outcome": "the W turned back", "after_fs": 257, "steps_calculated": 102, "highest_rise_Å": 3.02, "drift_of_the_total_energy_%_of_the_kick": 0.2}, {"kick_eV": 21.9, "outcome": "the W turned back", "after_fs": 352, "steps_calculated": 154, "highest_rise_Å": 3.81, "drift_of_the_total_energy_%_of_the_kick": 0.5}, {"kick_eV": 23.21, "outcome": "the W turned back, while still moving fast sideways", "after_fs": 490, "steps_calculated": 217, "highest_rise_Å": 4.44, "drift_of_the_total_energy_%_of_the_kick": 0.2}, {"kick_eV": 24.6, "outcome": "W leaves", "after_fs": 356, "steps_calculated": 168, "highest_rise_Å": 5.11, "kinetic_energy_along_the_normal_eV": 0.33, "binding_that_remains_eV": 0.15, "spare_eV": 0.04, "drift_of_the_total_energy_%_of_the_kick": 0.6}, {"kick_eV": 25.95, "outcome": "W leaves", "after_fs": 296, "steps_calculated": 147, "highest_rise_Å": 5.18, "kinetic_energy_along_the_normal_eV": 0.88, "binding_that_remains_eV": 0.14, "spare_eV": 0.65, "drift_of_the_total_energy_%_of_the_kick": 0.3}, {"kick_eV": 27.38, "outcome": "W leaves", "after_fs": 248, "steps_calculated": 129, "highest_rise_Å": 5.03, "kinetic_energy_along_the_normal_eV": 1.5, "binding_that_remains_eV": 0.14, "spare_eV": 1.28, "drift_of_the_total_energy_%_of_the_kick": 0.3}], "the_slowest_flight_that_left": {"about": "In r²SCAN, after the kick of 24.6 eV. The rise, the kinetic energy and the pull are along the normal, for the centre of mass of the kicked atoms with any ligands that hung on them, less any that have broken away. Their moment is that within the PAW spheres, which hold only part of it.", "columns": ["fs", "rise_Å", "kinetic_energy_eV", "the_cell's_potential_energy_eV", "pull_back_eV_per_Å", "moment_μB"], "rows": [[17.27, 0.55, 9.11, 1.0, 2.9, 0.03], [33.76, 1.04, 7.9, 2.04, 1.94, 0.58], [50.53, 1.51, 7.14, 2.32, 1.8, 1.11], [69.38, 2.01, 5.69, 3.07, 3.87, 1.48], [92.78, 2.53, 3.85, 4.6, 3.25, 2.94], [119.25, 3.0, 2.49, 5.89, 2.6, 3.75], [155.6, 3.51, 1.36, 7.34, 1.71, 4.23], [204.95, 4.02, 0.77, 9.26, 0.65, 4.49], [264.48, 4.51, 0.54, 8.96, 0.48, 4.52], [340.03, 5.01, 0.35, 8.64, 0.23, 4.56]], "hardest_pull_eV_per_Å": 3.87, "at_a_rise_of_Å": 2.01, "as_W_comes_clear": {"angle_from_the_normal_deg": 81, "kinetic_energy_of_its_sideways_motion_eV": 14.36, "kinetic_energy_of_the_slab_eV": 1.08, "largest_move_of_an_atom_of_the_slab_Å": 0.4}}, "least_energy_of_a_particle_that_could_give_the_kick": {"about": "By the kinematics of one elastic head-on collision, from the r²SCAN threshold. They hold only for one direct hit from behind the atom, as by an electron that has crossed a thin foil, and aren't thresholds for a plasma's ions.", "an_ion_eV": {"He": 287.0, "Ne": 67.1, "Ar": 40.8, "Kr": 27.8, "Xe": 24.6}, "an_electron_keV": 1010.0}, "tests_of_the_method": {"The frozen removal energy in r²SCAN on a shifted 4×4 mesh": {"eV": 7.84, "difference_eV": 0.01, "difference_%": 0.1}}, "structure": {"about": "In Å, with atoms counted from 0.", "cell": [[8.942, 0.0, 0.0], [0.0, 8.942, 0.0], [0.0, 0.0, 23.5]], "symbols": ["W", "W", "W", "W", "W", "W", "W", "W", "W", "W", "W", "W", "W", "W", "W", "W", "W", "W", "W", "W", "W", "W", "W", "W", "W", "W", "W", "W", "W", "W", "W", "W", "W", "W", "W", "W", "W", "W", "W", "W", "W", "W", "W", "W", "W", "W", "W", "W", "W", "W", "W", "W", "W", "W", "W", "W"], "positions": [[0.0, 2.235, 2.0], [2.235, 4.471, 2.0], [0.0, 6.706, 2.0], [2.235, 0.0, 2.0], [4.471, 2.235, 2.0], [6.706, 4.471, 2.0], [4.471, 6.706, 2.0], [6.706, 0.0, 2.0], [0.0, 0.0, 3.581], [2.235, 2.235, 3.581], [0.0, 4.471, 3.581], [2.235, 6.706, 3.581], [4.471, 0.0, 3.581], [6.706, 2.235, 3.581], [4.471, 4.471, 3.581], [6.706, 6.706, 3.581], [0.0, 6.706, 5.141], [2.235, 0.0, 5.141], [0.0, 2.235, 5.141], [2.235, 4.471, 5.141], [4.471, 6.706, 5.141], [6.706, 0.0, 5.141], [4.471, 2.235, 5.141], [6.706, 4.471, 5.141], [0.0, 4.471, 6.735], [2.235, 6.706, 6.735], [0.0, 0.0, 6.735], [2.235, 2.235, 6.735], [4.471, 4.471, 6.735], [6.706, 6.706, 6.735], [4.471, 0.0, 6.735], [6.706, 2.235, 6.735], [0.0, 2.235, 8.266], [2.235, 4.471, 8.266], [0.0, 6.706, 8.266], [2.235, 0.0, 8.266], [4.471, 2.235, 8.266], [6.706, 4.471, 8.266], [4.471, 6.706, 8.266], [6.706, 0.0, 8.266], [0.0, 0.0, 9.914], [2.235, 2.235, 9.914], [0.0, 4.471, 9.915], [2.235, 6.706, 9.914], [4.471, 0.0, 9.914], [6.706, 2.235, 9.915], [4.471, 4.471, 9.914], [6.706, 6.706, 9.915], [0.0, 6.707, 11.273], [2.237, 0.0, 11.273], [0.0, 2.236, 11.273], [2.237, 4.47, 11.273], [4.47, 6.707, 11.273], [6.707, 0.0, 11.273], [4.47, 2.236, 11.273], [6.706, 4.47, 11.273]], "held_atoms": [0, 1, 2, 3, 4, 5, 6, 7, 8, 9, 10, 11, 12, 13, 14, 15], "kicked_atoms": [48], "direction_of_the_kick": [0.2, -0.739, 0.643], "moves_of_over_0.2_Å_by_the_end_of_the_trial_at_24.6_eV": {"W 48": [2.71, -13.66, 5.11], "W 49": [-0.01, 0.22, 0.12], "W 50": [0.07, 0.16, -0.18], "W 51": [0.3, -0.24, 0.11], "W 54": [-0.1, 0.21, 0.19], "W 55": [0.03, -0.36, 0.12]}}, "notes_on_the_results": {"doubts": ["r²SCAN gives this metal's slab magnetic moments, which the real one probably lacks."]}, "run_times": ["r²SCAN relaxation in VASP (56 atoms): 2,707 s on 32 vCPUs (AMD EPYC).", "single point in VASP (r²SCAN), 7 runs (55 to 56 atoms): 281 to 3,950 s each on 32 vCPUs (AMD EPYC).", "single points of a free atom or molecule in VASP, in several spin states (r²SCAN) (1 atoms): 588 s on 16 vCPUs (AMD EPYC).", "a leg of a r²SCAN trajectory in VASP, 26 runs (56 atoms): 2,569 to 10,486 s each on 32 vCPUs (AMD EPYC, Intel Xeon).", "single points in VASP (r²SCAN, r²SCAN+rVV10, PBEsol, RPBE), 2 runs (55 to 56 atoms): 1,165 to 1,433 s each on 32 vCPUs (Intel Xeon).", "single points of a free atom or molecule in VASP, in several spin states (r²SCAN, r²SCAN+rVV10, PBEsol, RPBE) (1 atoms): 1,094 s on 16 vCPUs (AMD EPYC).", "r²SCAN single point in VASP, with Bader's charges by critic2 (56 atoms): 2,350 s on 32 vCPUs (AMD EPYC)."]}